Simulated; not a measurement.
{"formula": "Sc6SnAs2Te3", "space_group": "C2/m", "property": "electric field gradients and quadrupole couplings", "method": {"name": "r²SCAN", "program": "dft", "known_error": "In our tests on 74 crystals, 83 quadrupole couplings of various elements lay typically 10% from the measured ones, and within 25% four times in five, though small ones can be far off."}, "notes": ["The gradients are for atoms at rest. Vzz is the tensor's principal value of largest size. A coupling is the size of eQVzz/h, for the isotope's tabulated quadrupole moment Q (Stone, IAEA, INDC(NDS)-0833, 2021). A site's number counts its element's sites in the structure's order.", "Spin–orbit coupling is left out, which can move the gradients at and beside Sn and Te. In our tests it moved some heavy elements' by next to nothing, and Bi's in Bi₂Se₃ by over half."], "caution": "Some of these results are doubtful; see the notes after them.", "values": {"sites": {"Sc1": {"Vzz_1e21_V_per_m2": -1.22, "asymmetry": 0.18, "isotope": "45Sc", "quadrupole_coupling_size_MHz": 6.5, "highest_NQR_line_MHz": 1.39}, "Sc2": {"Vzz_1e21_V_per_m2": 0.18, "asymmetry": 0.81, "isotope": "45Sc", "quadrupole_coupling_size_MHz": 0.984, "highest_NQR_line_MHz": 0.196}, "Sc3": {"Vzz_1e21_V_per_m2": 1.22, "asymmetry": 0.16, "isotope": "45Sc", "quadrupole_coupling_size_MHz": 6.48, "highest_NQR_line_MHz": 1.38}, "Sn": {"Vzz_1e21_V_per_m2": -2.25, "asymmetry": 0.24}, "As": {"Vzz_1e21_V_per_m2": -0.89, "asymmetry": 0.1, "Vzz_axis": "towards a neighbouring Sc", "isotope": "75As", "quadrupole_coupling_size_MHz": 6.66, "highest_NQR_line_MHz": 3.34}, "Te1": {"Vzz_1e21_V_per_m2": 4.02, "asymmetry": 0.34}, "Te2": {"Vzz_1e21_V_per_m2": 3.32, "asymmetry": 0.26}}}, "structure": {"cell": {"a": 17.795, "b": 4.038, "c": 8.212, "beta": 103.94}, "sites": [["Sc", "4i", 0.1659, 0, 0.1108], ["Sc", "4i", 0.1757, 0, 0.5666], ["Sc", "4i", 0.4904, 0, 0.752], ["Sn", "2a", 0, 0, 0], ["As", "4i", 0.332, 0, 0.6626], ["Te", "2c", 0, 0, 0.5], ["Te", "4i", 0.335, 0, 0.1666]], "relaxed_in": "r²SCAN", "starting_structure": "a calculated one from the Alexandria database"}, "ground_state": {"method": "r²SCAN", "program": "dft", "energy_above_hull_meV_per_atom": 45, "magnetic_order": "none"}, "notes_on_the_results": {"notes": ["By Löwdin's projections, As's p orbital along the axis of Vzz holds 1.40 electrons, and the two across it 1.40 each on average. These counts move charge from anions to cations, so they compare only between sites with like neighbours, and to about 0.03 electron. In our tests an imbalance of under 0.2 electron followed the gradient poorly.", "At Sc1, Sc2, Sc3, Sn, Te1 and Te2, a coarser mesh of k-points may change the gradient by up to a quarter, or by 0.04 × 10²¹ V/m² where it is small.", "Where the asymmetry is near 1, Vzz's sign and axis say little."]}, "run_times": {"this_property": ["r²SCAN single point with electric field gradients, 2 runs (12 atoms): 21 s (288 k-points) and 38 s (756 k-points) on 16 vCPUs (AMD EPYC).", "r²SCAN single point (12 atoms, 288 k-points): 25 s on 16 vCPUs (AMD EPYC).", "Together these used 22 vCPU-minutes."]}}